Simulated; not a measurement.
{"formula": "CdZn3S4", "space_group": "P-43m", "property": "doping limits", "method": {"name": "r²SCAN supercells of the charged native defects, at one k-point, corrected for their size, and set against HSE06's band edges", "program": "VASP 6.6.1, with our DFT code for the band edges and the permittivity, and pydefect 0.10.1 for the correction", "known_error": "Where two crystals' limits differed by 0.75 eV or more, the one with the lower value had reached the higher measured carrier density in 26 of 26 p-type pairs, mostly against three oxides, and 36 of 47 n-type ones, and in wide gaps the limits can be too hopeful by 0.7 eV or more."}, "notes": ["The limits are from vacancies of Cd, Zn and S; interstitial Cd, Zn and S; the antisites S on Cd, S on Zn, Cd on S and Zn on S. Net charges are in brackets, with any spin. With its electrons paired, each is taken at its usual charges, or, if it has none, at growing charges of both signs, up to one that is too great for it, and beyond 4 only as far as its ions' full charges lead. Unpaired electrons are tried where one of those states has a level for them. A listed state needn't be the defect's stable one anywhere in the gap, and at a high charge may include carriers that the host traps beside it. The supercell has 48 atoms, and its images lie 9.5 Å apart. There, at one mean-value k-point, away from Γ, VASP relaxed 53 defect structures with PBEsol, and then, with r²SCAN, each defect's best at each charge that it held. A relaxation stops, often at its first step in the second functional, once it is predicted to gain under 4 meV more in the first or 8 meV in the second, and that gain is counted. One that runs out of steps may have up to 50 meV left. The size correction (after Kumagai and Oba) uses a static permittivity of 8.8.", "A limit is the Fermi level at which the first of these native defects costs nothing, and says nothing of whether a dopant dissolves or is shallow.", "The remaining notes are on the crystal's structure and ground state.", "The gap in r²SCAN is typically 20 to 30% too narrow, by our tests."], "caution": "Some of these results are doubtful; see the notes after them.", "structure": {"cell": {"a": 5.511}, "sites": [["Cd", "1a", 0, 0, 0], ["Zn", "3c", 0, 0.5, 0.5], ["S", "4e", 0.2625, 0.2625, 0.2625]], "relaxed_in": "r²SCAN", "starting_structure": "a calculated one from the Materials Project"}, "values": {"host_band_gap_eV": 2.94, "p_type_limit_above_valence_band_eV": -0.16, "n_type_limit_below_conduction_band_eV": -0.09, "growth_for_these_limits": "the best for each doping"}, "ground_state": {"method": "r²SCAN", "program": "our DFT code", "energy_above_hull_meV_per_atom": 18, "magnetic_order": "none"}, "notes_on_the_results": {"notes": ["Aligned by the mean electrostatic potential, HSE06's valence-band top lies 0.44 eV below r²SCAN's, and its conduction-band bottom 0.20 eV above r²SCAN's, whose gap is 2.30 eV with the supercell's settings. The chemical potentials are bounded by the crystal's competing phases, calculated in our DFT code with r²SCAN at 0 K. Any lower form of its own formula is ignored. These energies put the crystal 18 meV per atom above its competing phases of other formulas, which is within the functional's error, so it is taken as level with them, which narrows the chemical potentials' range or fixes them.", "p-type limit: −0.16 eV, counted from the valence-band top into the gap, and so inside the band. Only with the Fermi level there would interstitial Zn (2+) cost nothing. In a gap this wide, the error in that edge leaves it open whether p-type doping is hindered. This is with chemical potentials, counted from the elements at 0 K, of −1.62 eV for Cd, −1.96 eV for Zn and 0.00 eV for S, in equilibrium with elemental S, solid CdS from the Materials Project and solid ZnS from the Materials Project.", "In that growth, with the Fermi level at the valence-band top, the formation energies, in the order in which the donors would pin it, are 0.31 eV for interstitial Zn (2+), 0.59 eV for the S vacancy (2+), 1.35 eV for S on Cd (3+, spin 1/2), 0.99 eV for interstitial Cd (2+), 1.74 eV for S on Zn (3+, spin 1/2), 2.42 eV for S on Cd (4+), 1.30 eV for S on Cd (2+), 2.62 eV for Zn on S (4+), 2.73 eV for S on Zn (4+), 2.97 eV for Cd on S (4+), 1.56 eV for S on Zn (2+), 2.59 eV for Cd on S (3+, spin 1/2), 2.97 eV for Zn on S (3+, spin 1/2), 2.27 eV for Cd on S (2+), 1.30 eV for S on Zn (+, spin 1/2), 2.99 eV for Zn on S (2+), 1.52 eV for S on Cd (+, spin 1/2), 2.29 eV for the S vacancy (+, spin 1/2), 3.36 eV for interstitial Zn (+, spin 1/2), 3.40 eV for interstitial Cd (+, spin 1/2), 4.32 eV for Cd on S (+, spin 1/2) and 4.80 eV for Zn on S (+, spin 1/2). Where a defect costs more at a greater charge, by these energies it never takes that charge with the Fermi level in the gap. Interstitial Zn (2+) has 4 S at 2.30 Å.", "n-type limit: −0.09 eV, counted from the conduction-band bottom into the gap, and so inside the band. Only with the Fermi level there would the Cd vacancy (2−) and the Zn vacancy (2−) cost nothing. In a gap this wide, the error in that edge leaves it open whether n-type doping is hindered. This is with chemical potentials, counted from the elements at 0 K, of 0.00 eV for Cd, −0.34 eV for Zn and −1.62 eV for S, in equilibrium with elemental Cd, solid CdS from the Materials Project and solid ZnS from the Materials Project.", "In that growth, with the Fermi level at the conduction-band bottom, the formation energies, in the order in which the acceptors would pin it, are 0.18 eV for the Cd vacancy (2−), 0.19 eV for the Zn vacancy (2−), 1.76 eV for the S vacancy (2−), 3.05 eV for the S vacancy (3−, spin 1/2), 5.54 eV for Cd on S (4−), 5.91 eV for Zn on S (4−), 4.48 eV for Cd on S (3−, spin 1/2), 4.54 eV for Zn on S (3−, spin 1/2), 3.30 eV for Zn on S (2−), 3.38 eV for Cd on S (2−), 1.82 eV for the S vacancy (−, spin 1/2), 3.91 eV for interstitial S (2−), 2.04 eV for the Zn vacancy (−, spin 1/2), 2.04 eV for the Cd vacancy (−, spin 1/2), 2.98 eV for Cd on S (−, spin 1/2), 3.03 eV for Zn on S (−, spin 1/2) and 3.77 eV for interstitial S (−, spin 1/2). Where a defect costs more at a greater charge, by these energies it never takes that charge with the Fermi level in the gap. Around the Cd vacancy (2−), its 4 nearest S (at first 2.51 Å away) move about 0.2 Å inwards.", "HSE06 often falls short in a gap this wide. DD-RSH-CAM, a hybrid whose exact exchange follows the crystal's screening in r²SCAN, puts the band edges 3.6 eV apart, by our DFT code and without spin–orbit coupling. With its edges in place of HSE06's, the same defects would give a p-type limit of 0.26 eV and an n-type limit of 0.15 eV. In our tests on four oxides and nitrides, published n-type limits lay within about 0.2 eV of DD-RSH-CAM's, and three p-type ones between the two hybrids'."]}, "run_times": {"this_property": ["Our DFT code, r²SCAN single point (8 atoms, 54 k-points): 9 s on 4 vCPUs (Intel Xeon).", "Our DFT code, HSE06 single point with band energies (8 atoms, 54 k-points, bands at 1 k-point): 18 s on 16 vCPUs (AMD EPYC).", "Our DFT code, r²SCAN single point with band energies (8 atoms, 108 k-points, bands at 4 k-points): 9 s on 4 vCPUs (AMD EPYC).", "Our DFT code, r²SCAN DFPT Γ-point phonons, permittivity and Born charges with their ground state (8 atoms, 5×5×5 k-mesh, further k-points of its own for the field's response): 16 s on 16 vCPUs (AMD EPYC).", "pydefect, finite-size charge corrections, 92 runs: 2 to 4 s each on 4 vCPUs, summing to 3.4 min.", "Our DFT code, r²SCAN DFPT permittivity and Born charges with their ground state (8 atoms, 5×5×5 k-mesh, further k-points of its own for the field's response): 21 s on 4 vCPUs (AMD EPYC).", "Our DFT code, RPA@r²SCAN dielectric matrix at one q-point with its ground state (8 atoms, 4 k-points, 698 empty bands, 150 eV screening cutoff): 5 s on 16 vCPUs (AMD EPYC).", "Our DFT code, DD-RSH-CAM single point (8 atoms, 54 k-points): 13 s on 16 vCPUs (AMD EPYC).", "Our DFT code, DD-RSH-CAM's screened stand-in single point with band energies (8 atoms, 54 k-points, bands at 1 k-point): 24 s on 16 vCPUs (Intel Xeon).", "Its runs, timed or not, include those on the perfect crystal, and any on an element, but not those behind its hull of competing phases."]}}